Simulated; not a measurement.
{"molecule": "HfCl3(acac)", "what": "How (acetylacetonato)trichlorohafnium ionises, takes up an electron and breaks into ions, in the gas", "formula": "C5H7Cl3HfO2", "ligands": {"acac": "acetylacetonato"}, "about": "Each species is calculated as one molecule in vacuum, in its lowest form found. Molecules are chosen to fill series, and some have never been made.", "series": ["The ions of MCl3(acac), in the gas", "The ions of HfCl3X, in the gas", "Ions by the loss of Cl from MCl3(acac), in the gas", "Ions by the loss of Cl from HfCl3X, in the gas", "Ions by the loss of acac from MCl3(acac), in the gas", "Ions by the loss of X from HfCl3X, in the gas"], "method": {"program": "PySCF 2.15.1, with density fitting. Our own code converges most of its orbitals, by direct minimisation, moves the atoms, and does some of its sums in a faster order.", "structures": "Relaxed in ωB97X-D3(BJ) and def2-TZVP (def2-SVP on C and H past 12 atoms), with core potentials beyond Kr, and with diffuse s and p functions for an anion. Differences of its forces gave the harmonic vibrations. Hirshfeld's charges and spins rest on spherical, spin-restricted Hartree–Fock atoms in their ground configurations, with fractional fillings.", "search": "A neutral's shapes, conformers and spins were searched with the learned potential OrbMol-v2, and then with DFT. Each ion was relaxed in its likely spins, first in def2-SVP, from the neutral's structure, from forms that the potential proposed and, with up to 8 atoms, from stretched and bent ones. It's the lowest form that any start reached, even if its bonds changed. Other isomers weren't searched for, and may lie lower.", "energies": "Differences of single points on those structures, with all electrons and scalar relativity (X2C), in x2c-TZVPPall with diffuse s, p and d functions (on H, x2c-TZVPall with a diffuse s). Each electronic state is the lowest found in ωB97X-D3(BJ), and the other methods start from it. Open shells are unrestricted, and so is a singlet where that was found to lower it. The main method is ωB97M-V, whose VV10 term is added after convergence, and B2GP-PLYP is a double hybrid. Each species has the spin that is lowest in ωB97M-V, unless all three other functionals put another lower. PBE0, and r²SCAN more so, tend to spread a hole or an extra electron too widely, which makes such ions too stable. An anion counts only if it holds its electron, in ωB97M-V and at its own structure, since the energy of one that doesn't depends on the basis.", "shared_terms": "Every method's value includes the same spin–orbit shift, from two-component X2C with Boettger's screening, in a split-valence basis, with 30% exact and 70% non-collinear Slater exchange, whose spin part is scaled where a transition metal's spin would otherwise change. In tests that scaling itself lowered a state by up to 0.14 eV (2% of an ionisation energy), and which states had it isn't recorded. The shift can also miss much of a degenerate level's lowering, which matters most in small radicals of heavy metals. Adiabatic values and thresholds are for 0 K, with the same unscaled zero-point energies. Vertical ones have none. An affinity is positive where the anion lies below the neutral.", "neutrals_whose_search_was_refined_in_PBE0-D3(BJ)_in_dft": ["HfCl3(acac)", "HfCl2(acac)", "HfCl3", "acac"]}, "checks_against_measurements": ["On 24 measured vertical ionisation energies of transition metals' compounds (d⁰ and d¹⁰ halides and oxides, metallocenes and two carbonyls), ωB97M-V is off by a mean of 0.22 eV (2.3%), which passes the limit of 5% that was set beforehand, as do its trends. It had no case like this one, so this counts as unchecked.", "On 23 measured adiabatic ionisation energies of transition metals' compounds (small oxides, carbonyls, Cp compounds and three monofluorides), ωB97M-V is off by a mean of 0.22 eV (2.9%), which passes the limit of 5% that was set beforehand, as do its trends. It had no case like this one, so this counts as unchecked.", "On 36 measured adiabatic electron affinities of transition metals' compounds (mostly oxides and carbonyls, with only two halides), ωB97M-V is off by a mean of 0.20 eV (9.8%), which passes the limit of 12% that was set beforehand, as do its trends. It had no case like this one, so this counts as unchecked.", "On 14 measured vertical detachment energies (two thirds of them of metal halides' closed-shell anions), ωB97M-V is off by a mean of 0.13 eV (2.7%), but that is too few to judge. It gave no value for 1 more. Its mean signed error is -2.0%, and its largest is 0.22 eV. Its differences between related molecules are 17% off, and 5 of the 5 that are clearly not zero have the right sign. The other methods' mean errors are PBE0-D3(BJ) 11.1% on 14, r²SCAN-D4 15.0% on 14, B2GP-PLYP-D3(BJ) 5.4% on 14, CCSD(T) 1.2% on 14.", "On 16 measured thresholds of dissociative ionisation (of halomethanes, three hydrides and three carbonyls), ωB97M-V is off by a mean of 0.25 eV (2.1%), which passes the limit of 3% that was set beforehand, as do its trends. It had no case like this one, so this counts as unchecked.", "Vertical affinities and the other thresholds have no check of their own."], "check_of_the_search": "120 of these molecules, of up to 25 atoms, were drawn at random and calculated again from other starts, with twice the search. Of 63 main-group ones, 59 kept their ionisation energies and adiabatic affinity within 0.05 eV (about 0.5% of an ionisation energy), and in 1 a value changed by over 0.2 eV or only one search found the ion. Of 57 with a transition metal, 54 kept their ionisation energies and adiabatic affinity within 0.05 eV (about 0.5% of an ionisation energy), and in none a value changed by over 0.2 eV or only one search found the ion.", "check_in_a_second_code": "Psi4 1.11 repeated ωB97M-V's single points for 56 small molecules drawn at random, from its own first guess and with no search for the electronic state. Of 99 adiabatic ionisation energies and affinities, 88 agree within 0.02 eV (about 0.2% of an ionisation energy, or 1% of an affinity), and 9 differ by over 0.1 eV. In 8 of those Psi4's total energies are the higher, as they would be if it stopped in a higher state. The median difference is 0.3 meV. ", "doubts": ["Some of these results are doubtful; see the notes after them."], "ionisation": {"vertical_ionisation_energy": {"eV": {"ωB97M-V": 9.76, "PBE0-D3(BJ)": 9.53, "r²SCAN-D4": 9.26, "B2GP-PLYP-D3(BJ)": 9.79}, "agreement": "They agree on its sign, and span 0.53 eV (5% of ωB97M-V's).", "of_which_eV": {"spin–orbit": 0.0}}, "adiabatic_ionisation_energy": {"eV": {"ωB97M-V": 9.18, "PBE0-D3(BJ)": 9.11, "r²SCAN-D4": 9.06, "B2GP-PLYP-D3(BJ)": 9.24}, "agreement": "They agree on its sign, and span 0.18 eV (2% of ωB97M-V's).", "of_which_eV": {"zero-point": -0.06, "spin–orbit": 0.01}}, "the_ion's_relaxation_from_the_neutral's_structure_in_ωB97M-V_eV": -0.53, "the_orbital_that_is_emptied_in_ωB97M-V": {"percent_on": {"C 2p": 61, "O 2p": 29, "Cl 3p": 4}, "rms_radius_Å": 1.9, "without_that_electron_it_is_a": "doublet"}}, "attachment": {"vertical_electron_affinity": {"eV": {"ωB97M-V": 1.09, "PBE0-D3(BJ)": 1.25, "r²SCAN-D4": 1.29, "B2GP-PLYP-D3(BJ)": 1.08}, "agreement": "They agree on its sign, and span 0.21 eV (19% of ωB97M-V's).", "of_which_eV": {"spin–orbit": 0.0}}, "adiabatic_electron_affinity": {"eV": {"ωB97M-V": 1.66, "PBE0-D3(BJ)": 1.75, "r²SCAN-D4": 1.81, "B2GP-PLYP-D3(BJ)": 1.63}, "agreement": "They agree on its sign, and span 0.18 eV (11% of ωB97M-V's).", "of_which_eV": {"zero-point": 0.08, "spin–orbit": 0.02}}, "anion's_vertical_detachment_energy": {"eV": {"ωB97M-V": 2.12, "PBE0-D3(BJ)": 2.22, "r²SCAN-D4": 2.21, "B2GP-PLYP-D3(BJ)": 2.08}, "agreement": "They agree on its sign, and span 0.14 eV (7% of ωB97M-V's).", "of_which_eV": {"spin–orbit": 0.0}}, "the_ion's_relaxation_from_the_neutral's_structure_in_ωB97M-V_eV": -0.48, "the_extra_electron's_orbital_in_the_relaxed_anion_in_ωB97M-V": {"percent_on": {"C 2p": 66, "O 2p": 15, "H 1s": 8, "Hf 5d": 6}, "rms_radius_Å": 2.1, "without_that_electron_it_is_a": "singlet"}}, "breaking": {"a_threshold_is": "The least energy that an electron has to bring, for two parts at rest in their lowest forms. An ion can appear later than that, since no barrier or rate of breaking is calculated, and attachment happens only at the molecule's resonances, which aren't calculated either. A negative threshold means that the step gives out energy. To break a bond into neutrals or an ion pair, an electron usually has to excite the molecule first, which can take several eV more than the energy given. Only the breaks that are listed were calculated, and another, such as one within a ligand or the loss of H2 or HX, may need less.", "breaks": [{"parts": [{"species": "HfCl2(acac)", "name": "(acetylacetonato)dichlorohafnium", "spins": {"HfCl2(acac)": "doublet", "HfCl2(acac)⁺": "singlet", "HfCl2(acac)⁻": "singlet"}, "in_ωB97M-V_eV": {"adiabatic ionisation energy": 6.02, "adiabatic electron affinity": 0.77}}, {"species": "Cl", "name": "chlorine atom", "spins": {"Cl": "doublet", "Cl⁺": "triplet", "Cl⁻": "singlet"}, "in_ωB97M-V_eV": {"adiabatic ionisation energy": 12.99, "adiabatic electron affinity": 3.59}}], "thresholds": [{"bond dissociation energy at 0 K": "HfCl3(acac) → HfCl2(acac) + Cl", "eV": {"ωB97M-V": 4.41, "PBE0-D3(BJ)": 4.21, "r²SCAN-D4": 4.21, "B2GP-PLYP-D3(BJ)": 4.41}, "agreement": "They agree on its sign, and span 0.20 eV (5% of ωB97M-V's).", "of_which_eV": {"zero-point": -0.08, "spin–orbit": -0.08}}, {"dissociative ionisation": "e⁻ + HfCl3(acac) → HfCl2(acac)⁺ + Cl + 2 e⁻", "eV": {"ωB97M-V": 10.43, "PBE0-D3(BJ)": 10.35, "r²SCAN-D4": 10.42, "B2GP-PLYP-D3(BJ)": 10.43}, "agreement": "They agree on its sign, and span 0.08 eV (1% of ωB97M-V's).", "of_which_eV": {"zero-point": -0.03, "spin–orbit": -0.07}, "dissociation_energy_of_HfCl3(acac)⁺_into_these_in_ωB97M-V_eV": 1.25}, {"dissociative ionisation": "e⁻ + HfCl3(acac) → HfCl2(acac) + Cl⁺ + 2 e⁻", "eV": {"ωB97M-V": 17.4, "PBE0-D3(BJ)": 17.18, "r²SCAN-D4": 17.24, "B2GP-PLYP-D3(BJ)": 17.3}, "agreement": "They agree on its sign, and span 0.22 eV (1% of ωB97M-V's).", "of_which_eV": {"zero-point": -0.08, "spin–orbit": -0.06}, "dissociation_energy_of_HfCl3(acac)⁺_into_these_in_ωB97M-V_eV": 8.22}, {"dissociative attachment": "e⁻ + HfCl3(acac) → HfCl2(acac)⁻ + Cl", "eV": {"ωB97M-V": 3.64, "PBE0-D3(BJ)": 3.4, "r²SCAN-D4": 3.41, "B2GP-PLYP-D3(BJ)": 3.43}, "agreement": "They agree on its sign, and span 0.24 eV (7% of ωB97M-V's).", "of_which_eV": {"zero-point": -0.15, "spin–orbit": -0.08}, "dissociation_energy_of_HfCl3(acac)⁻_into_these_in_ωB97M-V_eV": 5.3}, {"dissociative attachment": "e⁻ + HfCl3(acac) → HfCl2(acac) + Cl⁻", "eV": {"ωB97M-V": 0.83, "PBE0-D3(BJ)": 0.69, "r²SCAN-D4": 0.64, "B2GP-PLYP-D3(BJ)": 0.9}, "agreement": "They agree on its sign, and span 0.26 eV (31% of ωB97M-V's).", "of_which_eV": {"zero-point": -0.08, "spin–orbit": -0.04}, "dissociation_energy_of_HfCl3(acac)⁻_into_these_in_ωB97M-V_eV": 2.49}, {"ion pair": "e⁻ + HfCl3(acac) → HfCl2(acac)⁺ + Cl⁻ + e⁻", "eV": {"ωB97M-V": 6.85, "PBE0-D3(BJ)": 6.83, "r²SCAN-D4": 6.85, "B2GP-PLYP-D3(BJ)": 6.93}, "agreement": "They agree on its sign, and span 0.10 eV (1% of ωB97M-V's).", "of_which_eV": {"zero-point": -0.03, "spin–orbit": -0.03}}]}, {"parts": [{"species": "HfCl3", "name": "hafnium trichloride", "spins": {"HfCl3": "doublet", "HfCl3⁺": "singlet", "HfCl3⁻": "singlet"}, "in_ωB97M-V_eV": {"adiabatic ionisation energy": 7.78, "adiabatic electron affinity": 1.34}}, {"species": "acac", "name": "the neutral radical of the acetylacetonato ligand", "spins": {"acac": "doublet", "acac⁺": "singlet", "acac⁻": "singlet"}, "in_ωB97M-V_eV": {"adiabatic ionisation energy, to acac⁺ (rearranged)": 8.28, "adiabatic electron affinity": 2.71}, "notes": ["acac⁺ has 1 new O–C contact at a bonding distance (1.54 Å).", "In the search's def2-SVP, the lowest form with the neutral's bonds is a triplet 1.3 eV higher, which may not be a minimum."]}], "thresholds": [{"bond dissociation energy at 0 K": "HfCl3(acac) → HfCl3 + acac", "eV": {"ωB97M-V": 5.59, "PBE0-D3(BJ)": 5.46, "r²SCAN-D4": 5.5, "B2GP-PLYP-D3(BJ)": 5.8}, "agreement": "They agree on its sign, and span 0.34 eV (6% of ωB97M-V's).", "of_which_eV": {"zero-point": -0.12, "spin–orbit": 0.04}}, {"dissociative ionisation": "e⁻ + HfCl3(acac) → HfCl3⁺ + acac + 2 e⁻", "eV": {"ωB97M-V": 13.37, "PBE0-D3(BJ)": 13.22, "r²SCAN-D4": 13.28, "B2GP-PLYP-D3(BJ)": 13.55}, "agreement": "They agree on its sign, and span 0.33 eV (2% of ωB97M-V's).", "of_which_eV": {"zero-point": -0.1, "spin–orbit": 0.02}, "dissociation_energy_of_HfCl3(acac)⁺_into_these_in_ωB97M-V_eV": 4.19}, {"dissociative ionisation": "e⁻ + HfCl3(acac) → HfCl3 + acac⁺ (rearranged) + 2 e⁻", "eV": {"ωB97M-V": 13.87, "PBE0-D3(BJ)": 13.83, "r²SCAN-D4": 13.92, "B2GP-PLYP-D3(BJ)": 14.11}, "agreement": "They agree on its sign, and span 0.28 eV (2% of ωB97M-V's).", "of_which_eV": {"zero-point": -0.09, "spin–orbit": 0.04}, "dissociation_energy_of_HfCl3(acac)⁺_into_these_in_ωB97M-V_eV": 4.69}, {"dissociative attachment": "e⁻ + HfCl3(acac) → HfCl3⁻ + acac", "eV": {"ωB97M-V": 4.25, "PBE0-D3(BJ)": 4.27, "r²SCAN-D4": 4.4, "B2GP-PLYP-D3(BJ)": 4.47}, "agreement": "They agree on its sign, and span 0.22 eV (5% of ωB97M-V's).", "of_which_eV": {"zero-point": -0.13, "spin–orbit": 0.02}, "dissociation_energy_of_HfCl3(acac)⁻_into_these_in_ωB97M-V_eV": 5.91}, {"dissociative attachment": "e⁻ + HfCl3(acac) → HfCl3 + acac⁻", "eV": {"ωB97M-V": 2.87, "PBE0-D3(BJ)": 2.78, "r²SCAN-D4": 2.79, "B2GP-PLYP-D3(BJ)": 2.99}, "agreement": "They agree on its sign, and span 0.21 eV (7% of ωB97M-V's).", "of_which_eV": {"zero-point": -0.11, "spin–orbit": 0.04}, "dissociation_energy_of_HfCl3(acac)⁻_into_these_in_ωB97M-V_eV": 4.54}, {"ion pair": "e⁻ + HfCl3(acac) → HfCl3⁺ + acac⁻ + e⁻", "eV": {"ωB97M-V": 10.65, "PBE0-D3(BJ)": 10.53, "r²SCAN-D4": 10.57, "B2GP-PLYP-D3(BJ)": 10.74}, "agreement": "They agree on its sign, and span 0.21 eV (2% of ωB97M-V's).", "of_which_eV": {"zero-point": -0.09, "spin–orbit": 0.02}}]}], "notes": ["In ωB97M-V the lowest dissociative ionisation here is e⁻ + HfCl3(acac) → HfCl2(acac)⁺ + Cl + 2 e⁻, at 10.43 eV. It's the lowest in the other methods too.", "In ωB97M-V the lowest dissociative attachment here is e⁻ + HfCl3(acac) → HfCl2(acac) + Cl⁻, at 0.83 eV. It's the lowest in the other methods too."]}, "structures": [{"species": "HfCl3(acac)", "spin": "singlet", "in_ωB97X-D3(BJ)": {"parts": [{"part": "Hf", "count": 1, "Hirshfeld_charge_e": 0.66}, {"part": "Cl", "count": 1, "distances_Å": {"Hf–Cl": 2.365}, "Hirshfeld_charge_e": -0.24}, {"part": "Cl", "count": 2, "distances_Å": {"Hf–Cl": 2.346}, "Hirshfeld_charge_e": -0.21}, {"part": "acac", "count": 1, "distances_Å": {"Hf–O": [2.057, 2.131]}, "Hirshfeld_charge_e": 0.01}], "angles_degrees": {"Cl–Hf–Cl": [99, 117], "Cl–Hf–O": [88, 120, 121, 166], "O–Hf–O": [78]}, "zero_point_energy_eV": 3.188, "atoms_Å": "Hf 0.000 0.000 0.000; Cl 0.380 1.055 2.082; Cl -2.099 -0.948 0.448; Cl 0.026 1.904 -1.372; C 0.502 -2.667 -3.559; C 0.877 -2.092 -2.224; O 0.103 -1.198 -1.759; C 2.029 -2.533 -1.537; C 2.392 -2.014 -0.300; C 3.616 -2.485 0.428; O 1.713 -1.096 0.311; H 1.215 -3.427 -3.904; H -0.504 -3.107 -3.482; H 0.443 -1.848 -4.292; H 2.651 -3.304 -1.990; H 3.314 -2.877 1.412; H 4.274 -1.622 0.613; H 4.161 -3.257 -0.129"}}, {"species": "HfCl3(acac)⁺", "spin": "doublet", "⟨S²⟩_in_ωB97M-V": 0.76, "starts_relaxed": {"by the learned potential": 24, "by DFT": 3}, "in_ωB97X-D3(BJ)": {"parts": [{"part": "Hf", "count": 1, "Hirshfeld_charge_e": 0.69, "Hirshfeld_spin": 0.01}, {"part": "Cl", "count": 3, "distances_Å": {"Hf–Cl": 2.305}, "Hirshfeld_charge_e": -0.15, "Hirshfeld_spin": 0.0}, {"part": "acac", "count": 1, "distances_Å": {"Hf–O": [2.189, 2.262]}, "Hirshfeld_charge_e": 0.71, "Hirshfeld_spin": 0.98}], "angles_degrees": {"Cl–Hf–Cl": [103, 116], "Cl–Hf–O": [86, 88, 119, 161], "O–Hf–O": [73]}, "zero_point_energy_eV": 3.128, "atoms_Å": "Hf 0.000 0.000 0.000; Cl -1.044 -2.011 0.424; Cl -1.498 1.557 0.794; Cl 1.984 -0.171 1.154; C -0.009 -0.907 -4.469; C 0.275 -0.102 -3.251; O -0.049 -0.524 -2.125; C 0.934 1.202 -3.399; C 1.260 2.076 -2.257; C 1.935 3.378 -2.517; O 0.967 1.718 -1.111; H -0.433 -1.881 -4.197; H 0.913 -1.035 -5.060; H -0.721 -0.352 -5.106; H 1.194 1.537 -4.408; H 2.872 3.209 -3.072; H 2.140 3.896 -1.572; H 1.288 4.003 -3.156"}}, {"species": "HfCl3(acac)⁻", "spin": "doublet", "⟨S²⟩_in_ωB97M-V": 0.78, "starts_relaxed": {"by the learned potential": 24, "by DFT": 2}, "in_ωB97X-D3(BJ)": {"parts": [{"part": "Hf", "count": 1, "Hirshfeld_charge_e": 0.65, "Hirshfeld_spin": 0.07}, {"part": "Cl", "count": 2, "distances_Å": {"Hf–Cl": 2.414}, "Hirshfeld_charge_e": -0.31, "Hirshfeld_spin": 0.01}, {"part": "Cl", "count": 1, "distances_Å": {"Hf–Cl": 2.465}, "Hirshfeld_charge_e": -0.36, "Hirshfeld_spin": 0.01}, {"part": "acac", "count": 1, "distances_Å": {"Hf–O": [1.981, 2.004]}, "Hirshfeld_charge_e": -0.66, "Hirshfeld_spin": 0.91}], "angles_degrees": {"Cl–Hf–Cl": [92, 93, 119], "Cl–Hf–O": [89, 91, 92, 120, 121, 172], "O–Hf–O": [84]}, "zero_point_energy_eV": 3.112, "atoms_Å": "Hf 0.000 0.000 0.000; Cl -1.540 -1.854 -0.129; Cl -1.411 1.198 1.628; Cl 1.851 -0.114 1.547; C -0.169 3.146 -3.007; C 0.269 1.816 -2.469; O -0.195 1.542 -1.227; C 1.082 0.921 -3.166; C 1.500 -0.323 -2.688; C 2.379 -1.265 -3.459; O 1.126 -0.757 -1.476; H -1.272 3.205 -3.053; H 0.233 3.322 -4.017; H 0.166 3.966 -2.346; H 1.417 1.220 -4.164; H 2.648 -0.851 -4.443; H 1.871 -2.234 -3.610; H 3.309 -1.473 -2.899"}}], "notes_on_the_results": {"doubts": ["The triplet of HfCl2(acac)⁻ lies too close to its singlet to be sure of its spin."]}, "run_times": ["ωB97X-D3(BJ) relaxations of a neutral species, with its vibrations, and its single points in four functionals and with spin–orbit coupling, and its ions at that structure, its Hartree–Fock orbitals and its dipole in small fields, in PySCF, 2 runs (17 to 18 atoms): 1,322 to 1,389 s each on 16 vCPUs (AMD EPYC, Intel Xeon).", "search over the ions' shapes, conformers and spins, with the learned potential OrbMol-v2, 4 runs (4 to 18 atoms): 16 to 151 s each on 4 vCPUs (AMD EPYC).", "ωB97X-D3(BJ) relaxations of a cation, with its vibrations, and its single points in four functionals and with spin–orbit coupling, in PySCF, 2 runs (17 to 18 atoms): 751 to 2,247 s each on 16 vCPUs (AMD EPYC).", "ωB97X-D3(BJ) relaxations of an anion, with its vibrations, and its single points in four functionals and with spin–orbit coupling, in PySCF, 2 runs (17 to 18 atoms): 1,443 to 2,313 s each on 16 vCPUs (AMD EPYC).", "ωB97X-D3(BJ) relaxations of a neutral species, with its vibrations, and its single points in four functionals and with spin–orbit coupling, and its ions at that structure, its Hartree–Fock orbitals and its dipole in small fields, in PySCF, 2 runs (1 to 4 atoms): 20 to 545 s each on 4 vCPUs (AMD EPYC).", "ωB97X-D3(BJ) relaxations of a cation, with its vibrations, and its single points in four functionals and with spin–orbit coupling, in PySCF, 2 runs (1 to 4 atoms): 14 to 374 s each on 4 vCPUs (AMD EPYC).", "ωB97X-D3(BJ) relaxations of an anion, with its vibrations, and its single points in four functionals and with spin–orbit coupling, in PySCF, 2 runs (1 to 4 atoms): 13 to 726 s each on 4 vCPUs (AMD EPYC).", "ωB97X-D3(BJ) relaxations of a neutral species, with its vibrations, and its single points in four functionals and with spin–orbit coupling, and its ions at that structure, its Hartree–Fock orbitals and its dipole in small fields, in PySCF (14 atoms): 653 s on 8 vCPUs (AMD EPYC).", "ωB97X-D3(BJ) relaxations of a cation, with its vibrations, and its single points in four functionals and with spin–orbit coupling, in PySCF (14 atoms): 431 s on 8 vCPUs (AMD EPYC).", "ωB97X-D3(BJ) relaxations of an anion, with its vibrations, and its single points in four functionals and with spin–orbit coupling, in PySCF (14 atoms): 517 s on 8 vCPUs (Intel Xeon)."]}